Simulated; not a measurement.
{"formula": "NaY(BH4)4", "space_group": "C222_1", "property": "phonon spectrum", "method": {"name": "harmonic phonons by finite displacements in r²SCAN", "program": "Our DFT code for the forces and phonopy 4.13 for the interpolation, with our own scripts for the force constants and sums", "known_error": "In our tests of r²SCAN, 11 of 136 crystals with a measured structure had an imaginary mode, and in 7 crystals whose lowest mode was at 20i to 73i cm⁻¹, VASP's lay within 9 cm⁻¹ of it."}, "notes": ["The LO–TO splitting is from Born charges and ε∞ found by perturbation theory in our DFT code with r²SCAN.", "The optical frequencies at Γ are without the shift of the longitudinal modes.", "The zone's boundary is listed only where a wave doubles the cell.", "A negative frequency is an imaginary one.", "Wavevectors q are in the reciprocal axes of the conventional cell. After ≡ comes the shortest equivalent one.", "The remaining notes are on the crystal's structure and ground state.", "The gap in r²SCAN is typically 20 to 30% too narrow, by our tests."], "caution": "Some of these results are doubtful; see the notes after them.", "values": {"has_imaginary_modes": null, "highest_frequency_cm-1": 2586, "optical_frequencies_at_gamma_cm-1": [33, 34, 48, 54, 59, 68, 76, 87, 93, 103, 110, 119, 121, 147, 152, 152, 154, 165, 168, 171, 171, 179, 183, 184, 186, 187, 195, 198, 204, 208, 210, 223, 229, 387, 400, 402, 407, 420, 433, 445, 445, 468, 470, 476, 486, 493, 503, 504, 511, 513, 524, 537, 537, 550, 553, 574, 578, 1091, 1091, 1091, 1092, 1095, 1096, 1097, 1097, 1109, 1113, 1113, 1119, 1120, 1120, 1121, 1123, 1199, 1202, 1204, 1204, 1206, 1209, 1231, 1234, 1260, 1260, 1267, 1270, 1270, 1273, 1278, 1280, 1290, 1291, 1298, 1302, 1302, 1303, 1303, 1305, 2297, 2297, 2298, 2299, 2301, 2306, 2308, 2310, 2317, 2321, 2321, 2326, 2338, 2338, 2341, 2345, 2348, 2353, 2354, 2355, 2359, 2362, 2368, 2372, 2533, 2534, 2551, 2553, 2579, 2580, 2580, 2583], "highest_longitudinal_frequency_at_gamma_cm-1": 2586, "frequencies_at_zone_boundary_cm-1": {"q = (1, 0, 0) ≡ (0, 1, 0)": [-18, 27, 31, 46, 57, 61, 61, 65, 67, 69, 70, 76, 77, 99, 111, 117, 143, 149, 150, 151, 165, 167, 168, 175, 179, 181, 192, 192, 195, 196, 203, 205, 215, 218, 228, 234, 390, 403, 414, 425, 428, 432, 444, 451, 465, 471, 481, 487, 497, 500, 504, 514, 514, 515, 535, 535, 550, 551, 577, 578, 1089, 1090, 1091, 1092, 1096, 1097, 1098, 1098, 1109, 1112, 1114, 1117, 1120, 1121, 1122, 1123, 1200, 1200, 1204, 1206, 1206, 1216, 1233, 1235, 1260, 1261, 1268, 1270, 1272, 1273, 1277, 1279, 1290, 1291, 1299, 1301, 1302, 1303, 1303, 1305, 2296, 2298, 2299, 2300, 2301, 2303, 2309, 2309, 2316, 2322, 2322, 2328, 2338, 2339, 2341, 2346, 2347, 2353, 2354, 2356, 2358, 2362, 2372, 2374, 2533, 2534, 2553, 2556, 2579, 2580, 2580, 2585], "q = (0, 0, 1/2)": [15, 15, 29, 29, 42, 42, 61, 61, 78, 78, 97, 97, 97, 97, 122, 122, 139, 139, 159, 159, 166, 166, 172, 172, 182, 182, 184, 184, 198, 198, 205, 205, 205, 205, 229, 229, 392, 392, 404, 404, 440, 440, 445, 445, 467, 467, 485, 485, 500, 500, 503, 503, 520, 520, 536, 536, 553, 553, 575, 575, 1090, 1090, 1092, 1092, 1096, 1096, 1097, 1097, 1110, 1110, 1117, 1117, 1120, 1120, 1122, 1122, 1202, 1202, 1205, 1205, 1210, 1210, 1232, 1232, 1261, 1261, 1268, 1268, 1272, 1272, 1279, 1279, 1291, 1291, 1300, 1300, 1302, 1302, 1305, 1305, 2297, 2297, 2301, 2301, 2306, 2306, 2309, 2309, 2318, 2318, 2325, 2325, 2338, 2338, 2343, 2343, 2353, 2353, 2354, 2354, 2360, 2360, 2370, 2370, 2534, 2534, 2552, 2552, 2580, 2580, 2583, 2583], "q = (1, 0, 1/2) ≡ (0, 1, 1/2)": [16, 16, 28, 28, 44, 44, 62, 62, 76, 76, 79, 79, 97, 97, 118, 118, 133, 133, 153, 153, 161, 161, 176, 176, 180, 180, 194, 194, 198, 198, 202, 202, 215, 215, 231, 231, 396, 396, 421, 421, 430, 430, 446, 446, 468, 468, 484, 484, 501, 501, 504, 504, 518, 518, 534, 534, 551, 551, 577, 577, 1090, 1090, 1091, 1091, 1096, 1096, 1098, 1098, 1110, 1110, 1116, 1116, 1121, 1121, 1123, 1123, 1203, 1203, 1205, 1205, 1210, 1210, 1234, 1234, 1261, 1261, 1269, 1269, 1272, 1272, 1278, 1278, 1291, 1291, 1299, 1299, 1303, 1303, 1304, 1304, 2299, 2299, 2300, 2300, 2302, 2302, 2308, 2308, 2318, 2318, 2326, 2326, 2338, 2338, 2344, 2344, 2350, 2350, 2355, 2355, 2360, 2360, 2373, 2373, 2533, 2533, 2554, 2554, 2579, 2579, 2583, 2583], "q = (1/2, 1/2, 1/2)": [24, 24, 37, 37, 55, 55, 66, 66, 84, 84, 94, 94, 107, 107, 111, 111, 143, 143, 149, 149, 157, 157, 166, 166, 185, 185, 189, 189, 194, 194, 202, 202, 211, 211, 230, 230, 397, 397, 410, 410, 435, 435, 446, 446, 471, 471, 480, 480, 500, 500, 512, 512, 514, 514, 533, 533, 552, 552, 576, 576, 1090, 1090, 1092, 1092, 1095, 1095, 1097, 1097, 1110, 1110, 1116, 1116, 1120, 1120, 1123, 1123, 1202, 1202, 1203, 1203, 1214, 1214, 1231, 1231, 1261, 1261, 1269, 1269, 1273, 1273, 1278, 1278, 1291, 1291, 1299, 1299, 1303, 1303, 1304, 1304, 2298, 2298, 2301, 2301, 2302, 2302, 2309, 2309, 2320, 2320, 2325, 2325, 2338, 2338, 2344, 2344, 2351, 2351, 2355, 2355, 2360, 2360, 2371, 2371, 2537, 2537, 2551, 2551, 2580, 2580, 2582, 2582], "q = (1/2, 1/2, 0)": [27, 29, 38, 44, 52, 56, 65, 69, 74, 77, 88, 95, 104, 107, 112, 116, 137, 148, 148, 154, 157, 163, 170, 172, 175, 184, 191, 192, 194, 195, 202, 204, 205, 212, 227, 233, 394, 402, 404, 425, 427, 431, 446, 447, 471, 474, 477, 479, 496, 503, 511, 512, 515, 520, 532, 532, 549, 554, 576, 577, 1090, 1090, 1091, 1093, 1095, 1096, 1097, 1098, 1109, 1112, 1114, 1118, 1120, 1121, 1122, 1123, 1200, 1201, 1204, 1204, 1209, 1218, 1230, 1234, 1260, 1261, 1268, 1269, 1272, 1273, 1278, 1278, 1290, 1291, 1299, 1300, 1303, 1303, 1303, 1304, 2297, 2297, 2299, 2299, 2302, 2303, 2308, 2311, 2319, 2320, 2325, 2326, 2338, 2338, 2341, 2345, 2348, 2354, 2354, 2356, 2360, 2362, 2370, 2373, 2536, 2539, 2550, 2553, 2579, 2580, 2582, 2582]}, "dispersion_cm-1": {"(ζ, 0, 0)": {"ζ = 0": [0, 0, 0, 33, 34, 48, 59, 61, 68, 76, 93, 94, 110, 114, 119, 121, 152, "…", 2553, 2579, 2580, 2581, 2583], "ζ = 1/2*": [17, 34, 36, 48, 51, 54, 65, 70, 71, 83, 94, 100, 101, 108, 109, "…", 2554, 2579, 2580, 2581, 2582], "ζ = 1": [-18, 27, 31, 46, 57, 61, 61, 65, 67, 69, 70, 76, 77, 99, 111, "…", 2556, 2579, 2580, 2580, 2585]}, "(0, ζ, 0)": {"ζ = 0": [0, 0, 0, 33, 34, 48, 54, 59, 68, 76, 87, 93, 103, 112, 121, 123, 147, "…", 2553, 2579, 2580, 2581, 2586], "ζ = 1/2*": [-23, 22, 37, 38, 40, 49, 56, 58, 70, 74, 80, 85, 98, 101, 117, "…", 2555, 2579, 2580, 2580, 2585], "ζ = 7/12*": [-24, 24, 38, 41, 45, 49, 57, 59, 70, 73, 78, 83, 93, 101, 116, "…", 2553, 2555, 2579, 2580, 2580, 2585], "ζ = 1": [-18, 27, 31, 46, 57, 61, 61, 65, 67, 69, 70, 76, 77, 99, 111, "…", 2556, 2579, 2580, 2580, 2585]}, "(0, 0, ζ)": {"ζ = 0": [0, 0, 0, 34, 36, 48, 54, 59, 71, 76, 87, 96, 103, 110, 119, 121, 147, "…", 2553, 2580, 2581, 2583, 2583], "ζ = 1/4*": [9, 15, 16, 36, 37, 44, 58, 60, 73, 82, 84, 96, 100, 111, 115, "…", 2553, 2580, 2580, 2583, 2583], "ζ = 1/2": [15, 15, 29, 29, 42, 42, 61, 61, 78, 78, 97, 97, 97, 97, 122, 122, 139, 139, 159, 159, 166, 166, 172, 172, 182, 182, 184, 184, 198, 198, "…", 2370, 2370, 2533, 2533, 2552, 2552, 2580, 2580, 2583, 2583]}}, "density_of_states": {"bin_width_cm-1": 200, "percent_of_modes": [23, 6, 17, 0, 0, 12, 18, 0, 0, 0, 0, 18, 6], "percent_imaginary": 0.1}, "mean_frequency_cm-1": null, "zero_point_energy_meV_per_atom": null, "vibrational_entropy_J_per_K_mol_atoms": null, "isochoric_heat_capacity_J_per_K_mol_atoms": null}, "structure": {"cell": {"a": 8.561, "b": 12.145, "c": 9.133}, "sites": [["Na", "4a", 0.0645, 0, 0], ["Y", "4b", 0, 0.6547, 0.25], ["B", "8c", 0.0019, 0.2276, 0.9698], ["B", "8c", 0.2382, 0.4614, 0.7508], ["H", "8c", -0.0003, 0.1729, 0.4211], ["H", "8c", 0.0314, 0.3241, 0.9998], ["H", "8c", 0.102, 0.1976, 0.8807], ["H", "8c", 0.125, 0.2255, 0.5942], ["H", "8c", 0.1411, 0.4948, 0.8395], ["H", "8c", 0.1438, 0.0149, 0.7433], ["H", "8c", 0.1755, 0.466, 0.6291], ["H", "8c", 0.236, 0.1362, 0.2764]], "relaxed_in": "r²SCAN", "starting_structure": "a calculated one from the Materials Project"}, "ground_state": {"method": "r²SCAN", "program": "our DFT code", "energy_above_hull_meV_per_atom": 14, "magnetic_order": "none"}, "notes_on_the_results": {"notes": ["The force constants are from frozen waves at 6 distinct wavevectors, on a superlattice that is at least 14 Å across. One more wave was calculated, where the interpolation was imaginary. 4 further waves were calculated apart, and the interpolation doesn't use them.", "It isn't settled whether any mode is imaginary. The lowest calculated mode is 19i cm⁻¹ at q = (0, 2/3, 0). That mode's stiffness is within the calculation's noise of zero. It has 47% of its kinetic energy on Y, 30% on B, 12% on Na and 12% on H, and moves the atoms mostly along a. H moves furthest.", "The sums over the modes don't count as values, since they need every mode to be real, which is in doubt. With every imaginary mode, which is 0.1% of all, taken as a real one of the same size, the sums over the zone give a mean frequency of 1067 cm⁻¹, a zero-point energy of 198.4 meV per atom, and at 298 K an entropy of 13.0 and a heat capacity of 10.3 J/(K·mol of atoms). The lowest gap in the spectrum runs from 125 to 133 cm⁻¹.", "The dispersion's lines are in the reciprocal axes of the conventional cell, and run from Γ up to the wave that doubles the primitive cell. A point with * is interpolated, which is least sure for the lowest branches, and can make a real mode imaginary. At ζ = 0 the longitudinal modes have their shift for that direction. A mode with * that lies below the lowest calculated one may be the interpolation's own error. Here the interpolation may well make the lowest modes too soft. Only the lowest and the highest modes are listed, and … stands for the rest."]}, "run_times": {"this_property": ["Our DFT code, r²SCAN single point, 3 runs (44 atoms): from 18 s (3×3×3 k-mesh) to 27 s (36 k-points) on 4 vCPUs (AMD EPYC), summing to 70 s.", "Our DFT code, r²SCAN single point, 542 runs: from 5 s (44 atoms, 32 k-points) to 3.2 min (352 atoms, 9 k-points) on 16 vCPUs, summing to 4.5 h.", "Our DFT code, r²SCAN DFPT permittivity and Born charges with their ground state (44 atoms, 3×3×3 k-mesh, further k-points of its own for the field's response): 13 s on 16 vCPUs (AMD EPYC).", "phonopy, phonon spectrum and thermal properties from given force constants (44 atoms): 13 s on 4 vCPUs (AMD EPYC).", "phonopy, phonon density of states from given force constants (44 atoms): 4 s on 4 vCPUs (AMD EPYC).", "phonopy, phonon dispersion from given force constants (44 atoms): 2 s on 4 vCPUs (AMD EPYC).", "Together these used 73 vCPU-hours."]}}